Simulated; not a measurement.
{"formula": "MgTiZn3", "space_group": "P-1", "property": "plasma frequency and Fermi velocity", "method": {"name": "r²SCAN", "program": "The DFT code and BoltzTraP2 26.3.1", "known_error": "In our tests on 28 metals, its plasma frequencies missed the measured ones by 13% in the median and were mostly too high, most of all in the magnets Fe and FeSn, at 1.7 and 2.6 times the measured."}, "notes": ["BoltzTraP2 interpolated the bands from 8066 irreducible k-points. The sums over the Fermi surface are at 300 K, without spin–orbit coupling. The plasma frequency is Drude's, unscreened. All electrons are taken to have one mean free path λ, which isn't calculated. Correlations that make electrons heavier are left out.", "These are the figures of the magnetic order that is given, and can change much with that order.", "The remaining notes are on the crystal's structure and ground state.", "r²SCAN can give a metal moments that are too large, or that the real one lacks, and can choose the wrong order."], "caution": "The crystal's structure or ground state is in some doubt; see the notes after the results.", "values": {"plasma_frequency_eV": 2.53, "rms_fermi_velocity_1e5_m_per_s": 2.98, "resistivity_times_mean_free_path_1e-16_ohm_m2": 24.8, "lowest_plasma_frequency_eV": 2.22, "highest_plasma_frequency_eV": 2.9, "resistivity_times_mean_free_path_along_best_axis_1e-16_ohm_m2": 20.1, "resistivity_times_mean_free_path_along_worst_axis_1e-16_ohm_m2": 30.6}, "structure": {"cell": {"a": 4.462, "b": 5.552, "c": 6.712, "alpha": 97.68, "beta": 104.8, "gamma": 94.97}, "sites": [["Mg", "2i", 0.1418, 0.4228, 0.2158], ["Ti", "2i", 0.3182, 0.8642, 0.5903], ["Zn", "2i", 0.0609, 0.9208, 0.1874], ["Zn", "2i", 0.2761, 0.3587, 0.6253], ["Zn", "2i", 0.4631, 0.7669, 0.001]], "relaxed_in": "r²SCAN", "starting_structure": "a calculated one from the Alexandria database"}, "ground_state": {"method": "r²SCAN", "program": "dft", "energy_above_hull_meV_per_atom": 139, "magnetic_order": "antiferromagnetic", "kind_of_order_is_decided_in_this_method": false}, "notes_on_the_results": {"notes": ["The plasma frequency is 2.90 eV at 21° from [1−10], 2.44 at 18° from [011] and 2.22 at 11° from [110], with a root mean square of 2.53. On their own k-mesh, these sums have 0.44 states per eV and atom at the Fermi level.", "The resistivity times λ is 20.1 × 10⁻¹⁶ Ω m² at 26° from [1−10], 26.0 at 14° from [011] and 30.6 at 9° from [110], with a harmonic mean of 24.8.", "The remaining notes are on the crystal's structure and ground state.", "The crystal's relaxation began in space group C2/m with 10 atoms in the primitive cell, and didn't keep that symmetry.", "The magnetic order is undecided, since the lowest states are too close to rank with confidence.", "The pattern of the opposed spins is in doubt, since the order that was lowest in rougher runs seems to lack a change of structure by which the ground state gained.", "Against the structure on which the magnetic orders were first compared, the lowest one's relaxation strains the crystal by up to 7.1% and shifts atoms by up to 0.19 Å."]}, "run_times": {"this_property": ["r²SCAN single point with band energies, 22 runs (20 atoms, 320 k-points, spin-polarised): from 58 s (bands at 136 k-points) to 5.2 min (bands at 702 k-points) on 16 vCPUs, summing to 78 min.", "BoltzTraP2, band interpolation and Boltzmann transport, 4 runs (20 atoms, 16 bands): from 4 s (136 irreducible k-points) to 40 s (2,806 irreducible k-points) on 4 vCPUs (AMD EPYC), summing to 56 s.", "BoltzTraP2, band interpolation and Boltzmann transport (20 atoms, 16 bands, 8,066 irreducible k-points): 2.3 min on 32 vCPUs (AMD EPYC).", "Together these used 22 vCPU-hours."]}}